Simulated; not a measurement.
{"formula": "K3Y(AsO4)2", "space_group": "P-3m1", "property": "band gap", "method": {"name": "HSE06, without phonons or spin–orbit coupling, but for the values that name the coupling", "program": "dft", "known_error": "In our tests on crystals other than halides to which it gave 4 to 6 eV, HSE06 missed 14 measured band gaps by 0.4 eV on average, nearly always too narrow, and 28 edges of absorption by as much, either way."}, "structure": {"cell": {"a": 5.843, "c": 7.533}, "sites": [["K", "1a", 0, 0, 0], ["K", "2d", "1/3", "2/3", 0.3133], ["Y", "1b", 0, 0, 0.5], ["As", "2d", "1/3", "2/3", 0.763], ["O", "2d", "1/3", "2/3", 0.9811], ["O", "6i", 0.1778, 0.8222, 0.6756]], "relaxed_in": "r²SCAN", "starting_structure": "a calculated one, made by putting other elements into a structure from the Materials Project or the Crystallography Open Database and relaxing it with the learned potential PET-OMat"}, "values": {"band_gap_eV": 5.87, "gap_type": "indirect", "valence_top_at": "K", "conduction_bottom_at": "Γ", "least_direct_gap_eV": 5.97, "least_direct_gap_at": "Γ", "band_gap_with_spin_orbit_eV": 5.87}, "ground_state": {"method": "r²SCAN", "program": "dft", "energy_above_hull_meV_per_atom": 10, "band_gap_eV": 4.76, "magnetic_order": "none"}, "notes_on_the_results": {"notes": ["Spin–orbit coupling doesn't change the gap in r²SCAN on this structure, and so is taken not to change HSE06's.", "The remaining notes are on the crystal's structure and ground state.", "The crystal lies 10 meV per atom above another structure of this formula, one built by analogy with a form of K₃LaAs₂O₈, in space group P2_1/m."]}, "run_times": {"this_property": ["HSE06 single point with band energies (14 atoms, 36 k-points, bands at 3 k-points): 26 s on 16 vCPUs (Intel Xeon).", "r²SCAN+SOC single point with band energies (14 atoms, 48 k-points, with a search for the band edges over many further k-points): 14 s on 16 vCPUs (Intel Xeon).", "Together these used 11 vCPU-minutes.", "Of these, the runs added for a study of the band edges with spin–orbit coupling (methods run: r²SCAN+SOC) used 3.7 vCPU-minutes.", "A calculation may also rest on runs that weren't added for it."]}}